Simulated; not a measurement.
{"formula": "Gd2Ir3Ge5", "space_group": "Ibam", "property": "relaxed structure and formation energy", "method": {"name": "r²SCAN", "program": "dft", "known_error": "On alloys and other crystals with few anions or none in our tests, it missed measured formation enthalpies by 0.05 eV per atom and volumes by 1.5% on average. Its competing phases and elements may have used any of our builds. Put on one zero, their energies agreed within 0.13 meV per atom in nine of ten, but about one magnetic run in fifty ended in another state."}, "notes": ["A learned potential took the relaxation's first steps, and DFT finished it. No distortion of lower symmetry was looked for, except any that an order of spins or orbitals brings, so the crystal may be unstable against one.", "The values with spin–orbit coupling rest on a further run, with no atom moved and the spins started along c. All the others leave it out.", "The hull is built from a list of measured and predicted phases of these elements, in the same method. Most of those were relaxed by a learned potential and then loosely by DFT, which in a few left the potential's cell as it was.", "In our tests the cohesive energies of 22 transition metals missed by 0.4 eV per atom on average, and a compound carries its elements' errors in proportion.", "The states at the Fermi level are averaged over about 0.1 eV.", "A label such as Ir1 counts that element's sites, in the structure's order.", "The formation energy is relative to ferromagnetic hcp Gd, fcc Ir and diamond Ge.", "Our list of phases has no other structure of this formula, so none was compared.", "r²SCAN can choose the wrong magnetic order in a metal."], "caution": "Some of these results are doubtful; see the notes after them.", "structure": {"cell": {"a": 10.201, "b": 11.777, "c": 6.02}, "sites": [["Gd", "8j", 0.2264, 0.3665, 0], ["Ir", "4a", 0, 0, 0.25], ["Ir", "8j", 0.1112, 0.6419, 0], ["Ge", "4b", 0.5, 0, 0.25], ["Ge", "8g", 0, 0.2241, 0.25], ["Ge", "8j", 0.1608, 0.0989, 0]], "relaxed_in": "r²SCAN", "before_relaxation": {"source": "a calculated one from the Open Quantum Materials Database", "space_group": "Ibam", "cell": {"a": 10.279, "b": 11.826, "c": 6.045}, "sites": [["Gd", "8j", 0.2266, 0.3669, 0], ["Ir", "4a", 0, 0, 0.25], ["Ir", "8j", 0.1109, 0.642, 0], ["Ge", "4b", 0.5, 0, 0.25], ["Ge", "8g", 0, 0.2235, 0.25], ["Ge", "8j", 0.1618, 0.0994, 0]]}}, "values": {"formation_energy_eV_per_atom": -0.771, "energy_above_hull_meV_per_atom": 0, "cohesive_energy_eV_per_atom": 5.65, "band_gap_eV": 0.0, "states_at_fermi_level_per_eV_per_atom": 0.34, "unenhanced_sommerfeld_coefficient_mJ_per_K2_per_mol_of_atoms": 0.8, "density_g_per_cm3": 11.52, "volume_Å3_per_atom": 18.08, "magnetic_order": "antiferromagnetic", "kind_of_order_is_decided_in_this_method": false, "net_moment_μB_per_formula_unit": 0.0, "formation_energy_with_spin_orbit_eV_per_atom": -0.762, "band_gap_with_spin_orbit_eV": 0.0, "states_at_fermi_level_with_spin_orbit_per_eV_per_atom": 0.33, "dimensions_of_bonding": 3, "is_polar": false, "nearest_neighbours_Å": {"Ir–Ge": 2.38, "Gd–Ge": 2.97}, "neighbours": {"Gd": "10 Ge at 2.97 to 3.35 Å and 7 Ir at 3.12 to 3.54 Å", "Ir1": "6 Ge (4 at 2.51 and 2 at 2.64 Å) and 2 Ir at 3.01 Å", "Ir2": "5 Ge (1 at 2.38, 2 at 2.46 and 2 at 2.52 Å) and 5 Gd (1 at 3.12, 2 at 3.23 and 2 at 3.45 Å)", "Ge1": "4 Ir at 2.52 Å, 2 Ge at 3.01 Å and 4 Gd at 3.17 Å", "Ge2": "3 Ir (2 at 2.46 and 1 at 2.64 Å), 2 Ge at 2.67 Å and 4 Gd (2 at 3.23 and 2 at 3.35 Å) [3 more Ge at 3.01 to 3.25 Å]", "Ge3": "3 Ir (1 at 2.38 and 2 at 2.51 Å), 2 Ge at 2.67 Å and 4 Gd (1 at 2.97, 1 at 3.22 and 2 at 3.25 Å)"}, "lowest_mixture_of_other_formulas": [{"formula": "GdIrGe2", "space_group": "Immm", "share_of_atoms": 0.72, "formation_energy_eV_per_atom": -0.848, "structure_is_by_analogy": true}, {"formula": "Ir4Ge5", "space_group": "P-4c2", "share_of_atoms": 0.18, "formation_energy_eV_per_atom": -0.355, "structure_is_from": "the Materials Project"}, {"formula": "GdIr2Ge2", "space_group": "I4/mmm", "share_of_atoms": 0.1, "formation_energy_eV_per_atom": -0.822, "structure_is_by_analogy": true}], "energy_above_that_mixture_meV_per_atom": -15}, "notes_on_the_results": {"notes": ["The relaxed crystal is itself among the listed phases, one built by analogy with a form of Tb₂Ir₃Ge₅.", "The magnetic order is undecided, since the lowest states are too close to rank with confidence."]}, "run_times": {"relaxation_and_ground_state": ["r²SCAN single point (20 atoms, 32 k-points, spin-polarised): 33 s on 4 vCPUs (AMD EPYC).", "r²SCAN single point, 14 runs (spin-polarised): from 16 s (20 atoms, 144 k-points, light settings) to 1.7 min (20 atoms, 288 k-points) on 16 vCPUs (AMD EPYC), summing to 11 min.", "r²SCAN relaxation (20 atoms, 96 k-points, spin-polarised, 5 steps): 35 s on 16 vCPUs (AMD EPYC).", "r²SCAN single point with band energies (20 atoms, 288 k-points, bands at 122 k-points, spin-polarised): 2.3 min on 16 vCPUs (AMD EPYC).", "r²SCAN single point with density of states (20 atoms, 75 k-points, 600-point k-mesh for the density of states, spin-polarised): 54 s on 16 vCPUs (AMD EPYC).", "r²SCAN+SOC single point with density of states (20 atoms, 75 k-points, 600-point k-mesh for the density of states): 3.8 min on 16 vCPUs (AMD EPYC).", "Together these used 4.9 vCPU-hours."]}}